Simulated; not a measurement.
{"material": "amorphous SiO₂/largely crystalline HfO₂ with an oxide layer of 75% P and 25% La", "family": "dipole layers between amorphous silica and largely crystalline hafnia", "design": {"dopant": "La", "codopant": "P", "share": 75}, "added_cations_1e14_per_cm2": {"La": 1.81, "P": 5.44}, "method": "Learned potentials made this structure. NEP89 quenched the two films, and PET-MAD relaxed them, and then, with every mass set to 25 u, melted the middle of the stack at 5000 K, held it at 3200 K for 4.5 ps, cooled it to 1400 K in 9 ps and then to 100 K, and relaxed it. r²SCAN at 500 eV (PAW, Γ point, dipole correction) then relaxed it for up to 12 steps, towards 0.12 eV/Å. Atoms tagged 0 stayed where the potentials put them, and those tagged 2 moved as one body. The undoped stacks' and crystalline oxides' values were calculated beforehand in the DFT code, with the same PAW files. A threshold shift is the vacuum step of a blank, which is the same stack with a layer of HfO₂, less this stack's. In trials with P alone, no chain of bonds joined the silica to the hafnia in 3 of 16 cells. The shift of such a cell is that of two separate faces with the oxide between them, and not of a bonded gate stack.", "check_against_measurements": "This method missed its check: for six elements, differences between mean shifts were 0.32 V off, where 0.25 was allowed and predicting no change gives 0.44. That supports a large change's direction, and not its size. The other quantities are unchecked. No measured shift was compared for P.", "limits": "There is no silicon channel, gate metal or fixed charge, and the layer was put at the interface by hand. The potentials have no explicit long-range electrostatics. PET-MAD's energies favour large dipoles more than r²SCAN's do, so it probably exaggerates differences between layers. The slab's free faces can set its gap. The melt's height is fixed by an assumed volume for each oxide, which the added thickness mostly repeats.", "note": "This is one small glass. Its step scatters from glass to glass by 0.6 to 1.2 V, depending on the layer, so only the mean of many is a prediction. A state's shares are as the DFT code divides it among the atoms, and another division would give other shares.", "zero_of_the_shifts": "The blank only adds HfO₂ to HfO₂, which should shift nothing, yet its vacuum step lies 0.26 ± 0.05 V from that of the stack with no layer, for an unknown cause. So the zero of these shifts is unsure by about that much, and those from the blank were mostly more negative than the measured ones.", "threshold_shift_of_all_cells_V": {"mean": -0.51, "standard_error": 0.103, "cells": 127, "mean_from_the_stack_with_no_layer": -0.246}, "r2SCAN": {"vacuum_step_hafnia_less_silica_eV": -1.722, "slab_gap_eV": 3.678, "highest_filled_state_shares": {"O": 0.88, "Si": 0.02, "Hf": 0.0, "La": 0.09, "P": 0.0}, "lowest_empty_state_shares": {"O": 0.39, "Si": 0.0, "Hf": 0.61, "La": 0.0, "P": 0.0}, "threshold_shift_V": 0.988, "largest_force_left_eV_per_angstrom": 2.131, "dopants": {"La": {"effective_coordination_number": 3.88, "oxygen_bond_angstrom": 2.273, "share_of_its_oxygens_on_Si": 0.25, "share_of_its_oxygens_on_Hf": 0.25}, "P": {"effective_coordination_number": 3.85, "oxygen_bond_angstrom": 1.531, "share_of_its_oxygens_on_Si": 0.22, "share_of_its_oxygens_on_Hf": 0.57}}, "Si_O_Si_bridges": 44, "oxygens_on_one_Si": 8, "O_O_bonds": 0}, "structure_from_the_learned_potentials": {"cell_angstrom": [10.5, 10.5, 30.0], "elements": "O O Si O O O O O O O Si O O O Si Si O O Si Si O O Si Si O O Si O Si Si O Si Si Si Si Si O Si Si O Si O Si O O O O O Si O O O O O O Si O O O O O O O Si O O Si O O O O O O Hf Hf Hf O O O Hf O O O O O Hf O O O Hf Hf Hf O O O Hf O O O O O Hf O O O O O O O Hf O O O O Hf O Hf O O Hf Hf O O O Hf O O O O O Hf O Hf Hf Hf Hf O Hf O O O Hf O Hf La O O O O O O O O P O O O La P O O O P O P O O P O P", "tags": "10100010110100101111011010000011100011111111101011110000100000100001011122112221211122111112122221211212212122121111121221112222222111121112222111111111111111111111111111", "positions_angstrom": [[8.558, 8.955, 9.88], [10.096, 2.97, 6.007], [0.49, 0.271, 11.03], [10.276, 7.886, 8.13], [8.275, 9.634, 7.487], [0.673, 5.413, 7.248], [5.97, 4.76, 11.098], [6.567, 9.819, 5.342], [1.296, 6.174, 9.645], [1.798, 10.497, 11.942], [7.968, 6.648, 6.356], [4.232, 9.001, 11.832], [10.433, 0.871, 7.551], [6.603, 4.826, 8.348], [4.562, 7.673, 10.9], [10.237, 1.318, 5.997], [2.939, 8.988, 15.391], [2.271, 8.186, 17.786], [7.384, 1.842, 11.598], [0.652, 5.664, 11.054], [8.426, 7.992, 5.5], [5.826, 2.232, 11.534], [6.735, 4.619, 15.293], [3.906, 7.888, 7.906], [1.348, 5.437, 12.437], [9.047, 0.356, 5.372], [1.273, 0.52, 8.382], [5.052, 3.951, 6.526], [8.095, 9.594, 5.874], [8.754, 8.41, 8.438], [8.099, 6.041, 10.431], [5.186, 5.117, 12.517], [3.315, 1.924, 9.648], [2.573, 0.771, 5.842], [4.541, 2.48, 6.977], [5.128, 10.182, 6.007], [0.857, 10.052, 9.602], [3.428, 10.41, 11.715], [8.371, 9.485, 11.354], [3.823, 8.178, 9.518], [6.59, 5.638, 9.883], [4.391, 6.489, 12.055], [4.353, 2.491, 12.124], [1.876, 1.916, 8.929], [4.253, 3.852, 12.962], [2.347, 10.496, 7.278], [8.288, 4.45, 15.338], [4.578, 6.407, 7.757], [9.626, 3.08, 9.983], [10.234, 4.322, 10.804], [5.914, 7.126, 10.108], [8.096, 2.641, 10.333], [7.896, 7.128, 7.925], [5.435, 1.147, 6.689], [3.135, 2.264, 6.181], [9.962, 4.317, 6.969], [7.315, 0.171, 11.4], [4.354, 2.448, 8.584], [2.32, 7.533, 7.667], [6.473, 6.124, 5.999], [8.878, 5.3, 6.246], [1.109, 0.936, 5.162], [6.137, 5.105, 13.837], [0.96, 6.769, 8.142], [9.624, 3.639, 8.416], [4.681, 8.892, 6.892], [5.628, 5.337, 7.149], [3.682, 0.429, 10.174], [3.78, 10.468, 5.083], [9.8, 10.052, 11.913], [3.291, 2.86, 10.935], [10.442, 1.749, 10.6], [5.771, 5.737, 22.906], [7.026, 2.235, 24.488], [8.676, 3.844, 19.198], [5.854, 2.333, 20.849], [8.494, 5.739, 23.093], [5.772, 2.236, 22.906], [5.734, 0.486, 24.863], [3.461, 7.746, 19.406], [5.732, 7.492, 24.862], [10.106, 4.096, 17.701], [6.628, 5.784, 18.654], [9.264, 5.724, 19.514], [0.479, 3.988, 24.854], [9.611, 7.487, 23.381], [1.839, 7.306, 20.664], [9.888, 7.587, 21.175], [6.079, 5.873, 16.162], [3.782, 0.556, 19.085], [8.645, 0.568, 19.203], [7.028, 9.234, 24.488], [7.214, 0.875, 20.578], [3.247, 2.238, 23.102], [5.775, 9.232, 22.904], [9.609, 3.987, 23.38], [0.48, 0.487, 24.855], [7.004, 7.292, 20.774], [8.496, 9.236, 23.094], [4.576, 3.966, 21.35], [5.442, 1.1, 17.425], [4.358, 7.49, 23.392], [9.771, 7.876, 17.775], [8.176, 7.485, 24.911], [2.921, 3.987, 24.914], [4.619, 7.595, 21.236], [5.733, 3.99, 24.863], [2.279, 1.792, 19.895], [8.174, 3.987, 24.906], [1.771, 9.236, 24.488], [9.759, 3.924, 21.165], [0.479, 7.487, 24.855], [7.548, 2.3, 18.105], [9.817, 2.181, 19.347], [5.701, 5.694, 20.741], [2.582, 9.625, 20.101], [0.64, 2.302, 20.855], [0.522, 5.731, 22.898], [8.002, 8.069, 12.133], [1.772, 5.735, 24.486], [7.028, 5.737, 24.487], [1.746, 4.104, 20.947], [4.739, 0.516, 21.209], [7.033, 3.986, 20.471], [9.61, 0.488, 23.382], [3.244, 9.24, 23.102], [2.92, 0.488, 24.917], [3.245, 5.739, 23.1], [0.519, 2.235, 22.9], [8.176, 0.486, 24.909], [4.36, 0.488, 23.393], [10.118, 0.429, 21.222], [8.201, 7.35, 19.123], [0.799, 9.116, 20.82], [6.142, 9.278, 20.809], [4.361, 3.99, 23.391], [0.164, 2.478, 14.547], [3.116, 3.86, 19.522], [4.017, 5.678, 19.608], [0.521, 9.232, 22.9], [8.492, 2.236, 23.094], [1.773, 2.237, 24.486], [2.919, 7.487, 24.915], [0.464, 5.79, 20.705], [10.426, 4.63, 14.256], [0.063, 9.869, 18.974], [2.794, 0.072, 17.416], [4.615, 2.491, 19.288], [7.953, 9.253, 19.703], [7.1, 7.78, 17.442], [4.951, 9.303, 19.23], [8.627, 5.781, 12.926], [1.321, 5.59, 18.795], [10.145, 9.316, 17.567], [4.656, 7.156, 17.714], [3.953, 1.047, 12.764], [7.347, 1.312, 15.776], [9.283, 0.977, 14.56], [8.676, 6.673, 11.756], [10.109, 7.004, 11.291], [2.133, 3.617, 17.746], [0.704, 9.553, 16.455], [2.364, 9.268, 16.694], [8.156, 2.113, 12.948], [1.019, 4.695, 17.534], [1.127, 5.392, 16.214], [6.034, 3.355, 16.235], [6.04, 6.677, 17.448], [8.996, 10.286, 17.238], [6.525, 1.968, 16.845]]}, "structure_after_r2SCAN": {"cell_angstrom": [10.5, 10.5, 30.0], "elements": "O O Si O O O O O O O Si O O O Si Si O O Si Si O O Si Si O O Si O Si Si O Si Si Si Si Si O Si Si O Si O Si O O O O O Si O O O O O O Si O O O O O O O Si O O Si O O O O O O Hf Hf Hf O O O Hf O O O O O Hf O O O Hf Hf Hf O O O Hf O O O O O Hf O O O O O O O Hf O O O O Hf O Hf O O Hf Hf O O O Hf O O O O O Hf O Hf Hf Hf Hf O Hf O O O Hf O Hf La O O O O O O O O P O O O La P O O O P O P O O P O P", "tags": "10100010110100101111011010000011100011111111101011110000100000100001011122112221211122111112122221211212212122121111121221112222222111121112222111111111111111111111111111", "positions_angstrom": [[8.584, 8.962, 9.879], [10.096, 2.97, 6.007], [0.499, 0.29, 11.032], [10.276, 7.886, 8.13], [8.275, 9.634, 7.487], [0.673, 5.413, 7.248], [6.085, 4.858, 11.098], [6.567, 9.819, 5.342], [1.309, 6.182, 9.641], [1.801, 10.576, 11.973], [7.968, 6.648, 6.356], [4.251, 9.079, 11.808], [10.433, 0.871, 7.551], [6.603, 4.826, 8.348], [4.586, 7.758, 10.871], [10.237, 1.318, 5.997], [3.005, 10.385, 14.959], [2.258, 9.683, 17.341], [7.279, 1.866, 11.364], [0.679, 5.683, 11.056], [8.426, 7.992, 5.5], [5.739, 2.259, 11.176], [6.586, 5.612, 15.38], [3.906, 7.888, 7.906], [1.391, 5.658, 12.467], [9.047, 0.356, 5.372], [1.273, 0.52, 8.382], [5.052, 3.951, 6.526], [8.095, 9.594, 5.874], [8.754, 8.41, 8.438], [8.146, 6.108, 10.344], [5.273, 5.252, 12.474], [3.279, 1.991, 9.649], [2.573, 0.771, 5.842], [4.541, 2.48, 6.977], [5.128, 10.182, 6.007], [0.874, 10.063, 9.614], [3.434, 10.493, 11.739], [8.357, 9.528, 11.335], [3.826, 8.221, 9.503], [6.622, 5.712, 9.832], [4.384, 6.544, 11.981], [4.416, 2.573, 12.029], [1.851, 1.945, 8.904], [4.5, 3.893, 12.93], [2.347, 10.496, 7.278], [8.066, 5.527, 15.994], [4.578, 6.407, 7.757], [9.665, 3.103, 9.977], [10.298, 4.32, 10.832], [5.944, 7.198, 10.076], [8.123, 2.629, 10.194], [7.896, 7.128, 7.925], [5.435, 1.147, 6.689], [3.135, 2.264, 6.181], [9.962, 4.317, 6.969], [7.276, 0.193, 11.283], [4.354, 2.448, 8.584], [2.32, 7.533, 7.667], [6.473, 6.124, 5.999], [8.878, 5.3, 6.246], [1.109, 0.936, 5.162], [6.18, 5.544, 13.795], [0.96, 6.769, 8.142], [9.624, 3.639, 8.416], [4.681, 8.892, 6.892], [5.628, 5.337, 7.149], [3.612, 0.49, 10.183], [3.78, 10.468, 5.083], [9.778, 10.098, 11.888], [3.258, 2.958, 10.93], [10.46, 1.775, 10.621], [5.89, 7.211, 22.358], [7.145, 3.709, 23.939], [8.638, 5.32, 17.972], [6.122, 3.755, 20.278], [8.613, 7.213, 22.544], [5.891, 3.71, 22.357], [5.853, 1.96, 24.314], [3.489, 9.117, 18.911], [5.851, 8.966, 24.313], [10.484, 5.593, 17.018], [6.55, 7.322, 18.095], [9.205, 7.133, 18.762], [0.598, 5.462, 24.305], [9.729, 8.961, 22.832], [1.912, 8.714, 20.232], [9.934, 9.008, 20.642], [5.861, 7.044, 15.741], [3.826, 1.93, 18.683], [8.814, 1.968, 18.935], [7.147, 10.708, 23.939], [7.374, 2.162, 20.324], [3.365, 3.712, 22.553], [5.893, 10.706, 22.356], [9.727, 5.461, 22.831], [0.599, 1.961, 24.306], [7.132, 8.737, 20.164], [8.615, 10.71, 22.545], [4.777, 5.369, 20.788], [5.467, 2.063, 17.078], [4.477, 8.964, 22.843], [9.694, 9.352, 17.072], [8.294, 8.959, 24.362], [3.039, 5.461, 24.365], [4.742, 9.002, 20.72], [5.851, 5.464, 24.314], [2.333, 3.298, 19.373], [8.292, 5.461, 24.358], [1.89, 10.71, 23.939], [9.882, 5.505, 20.72], [0.597, 8.961, 24.306], [7.449, 3.43, 17.829], [9.741, 3.784, 18.775], [5.853, 7.139, 20.19], [2.674, 11.048, 19.682], [0.652, 3.921, 20.275], [0.641, 7.205, 22.349], [7.988, 8.093, 12.099], [1.891, 7.209, 23.938], [7.146, 7.211, 23.939], [1.831, 5.632, 20.301], [4.85, 1.978, 20.653], [7.193, 5.407, 19.684], [9.728, 1.962, 22.833], [3.363, 10.714, 22.553], [3.038, 1.962, 24.368], [3.363, 7.213, 22.552], [0.638, 3.709, 22.351], [8.294, 1.96, 24.36], [4.479, 1.962, 22.844], [10.206, 1.942, 20.651], [8.142, 8.786, 18.397], [0.94, 10.47, 20.337], [6.223, 10.675, 20.259], [4.479, 5.464, 22.842], [-0.134, 3.467, 14.693], [3.37, 5.212, 19.104], [4.134, 7.115, 19.114], [0.64, 10.706, 22.351], [8.611, 3.71, 22.545], [1.892, 3.711, 23.937], [3.037, 8.961, 24.366], [0.399, 7.225, 20.114], [10.479, 5.543, 14.33], [0.14, 11.161, 18.525], [2.803, 1.544, 16.966], [4.793, 3.808, 18.77], [7.892, 10.71, 18.952], [7.01, 9.063, 16.631], [4.974, 10.625, 18.745], [8.57, 5.795, 12.853], [1.296, 7.367, 18.214], [10.211, 10.769, 17.086], [4.56, 8.637, 17.097], [4.028, 1.156, 12.721], [7.306, 2.663, 15.424], [9.265, 1.727, 14.447], [8.662, 6.706, 11.692], [10.103, 7.025, 11.289], [2.472, 5.402, 17.321], [0.755, 11.01, 15.96], [2.422, 10.746, 16.243], [7.912, 2.218, 12.749], [1.323, 6.397, 17.022], [1.444, 7.002, 15.65], [5.782, 4.474, 16.252], [5.898, 8.064, 16.841], [9.14, 11.842, 16.839], [6.476, 3.067, 16.596]]}, "run_times": ["melt and quench of 2 cells with the learned potential PET-MAD, 64 runs (170 atoms): 2,454 to 5,757 s each on 4 vCPUs (AMD EPYC, Intel Xeon).", "r²SCAN relaxation, 128 runs (170 atoms): 108 to 1,222 s each on 16 vCPUs (AMD EPYC, Intel Xeon).", "HSE06 single point, 4 runs (170 atoms): 408 to 921 s each on 16 vCPUs (AMD EPYC, Intel Xeon)."]}